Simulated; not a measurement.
{"formula": "Cu2TiS3", "space_group": "P2_1/m", "property": "effective masses", "method": {"name": "r²SCAN+rVV10 without spin–orbit coupling or phonons, as the bare bands' conductivity masses, averaged over each edge's carriers at 300 K", "program": "The DFT code and BoltzTraP2 26.3.1"}, "notes": ["A carrier's mass is the harmonic mean over directions.", "The distance to the next band is the least at one k-point, among the states within 0.1 eV of the edge.", "Coordinates of k are in the reciprocal axes of the conventional cell.", "The remaining notes are on the crystal's structure and ground state.", "r²SCAN+rVV10 puts Cu's and Ag's filled d levels too high, so such a compound's gap is typically 0.6 to 1.1 eV too narrow, and can close."], "caution": "Some of these results are doubtful; see the notes after them.", "values": {"electron_mass_mₑ": 1.1, "electron_masses_by_direction_mₑ": {"along b": 0.55, "at 5° from c": 1.6, "at 5° from the normal to the bc plane": 4.7}, "electron_mass_within_layers_mₑ": 0.89, "electron_density_of_states_mass_mₑ": 2.0, "effective_density_of_conduction_states_at_300_K_per_cm3": 7.1e+19, "conduction_bottom_at": "near k = (0.19, 0, −0.38)", "distance_to_the_next_conduction_band_eV": 0.03, "hole_mass_mₑ": 1.3, "hole_masses_by_direction_mₑ": {"along b": 0.46, "at 6° from [101]": 17, "at 24° from a": 36}, "hole_mass_within_layers_mₑ": 0.9, "hole_density_of_states_mass_mₑ": 3.3, "effective_density_of_valence_states_at_300_K_per_cm3": 1.5e+20, "valence_top_at": "zone-boundary point k = (0.5, 0, 0)", "distance_to_the_next_valence_band_eV": 0.24}, "structure": {"cell": {"a": 6.623, "b": 3.481, "c": 9.39, "beta": 98.12}, "sites": [["Cu", "2e", 0.0766, 0.25, 0.4182], ["Cu", "2e", 0.6078, 0.25, 0.0771], ["Ti", "2e", 0.2399, 0.25, 0.7075], ["S", "2e", 0.5592, 0.25, 0.8272], ["S", "2e", 0.722, 0.25, 0.4802], ["S", "2e", 0.941, 0.25, 0.1789]], "relaxed_in": "r²SCAN+rVV10", "starting_structure": "a calculated one from the Alexandria database"}, "ground_state": {"method": "r²SCAN+rVV10", "program": "dft", "energy_above_hull_meV_per_atom": 80, "magnetic_order": "none"}, "notes_on_the_results": {"notes": ["The gap of these bands, 0.47 eV, is well under HSE06's with spin–orbit coupling, 1.22, so their edges may be other states than the real ones, or have other shapes.", "The remaining notes are on the crystal's structure and ground state.", "Another structure of this formula, one built by analogy with a form of Cu₂TiTe₃, in space group C2/m, lies 65 meV per atom below the crystal."], "on_the_method": {"known_error": "These bands' gap is far from HSE06's, which our tests don't cover, and a light band's mass can then be off by a factor of two or more."}}, "run_times": {"this_property": ["r²SCAN+rVV10 single point with band energies, 5 runs (12 atoms, 100 k-points): from 8 s (bands at 74 k-points) to 14 s (bands at 320 k-points) on 16 vCPUs (AMD EPYC), summing to 50 s.", "r²SCAN+rVV10 single point with band energies (12 atoms, 100 k-points, bands at 1 k-point): 12 s on 4 vCPUs (Intel Xeon).", "BoltzTraP2, band interpolation and Boltzmann transport (12 atoms, 5 bands, 490 irreducible k-points): 5 s on 4 vCPUs (AMD EPYC).", "Together these used 14 vCPU-minutes."]}}